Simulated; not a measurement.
{"formula": "Ca2SiO3Cl2", "space_group": "I4/m", "property": "Bader charges", "method": {"name": "r²SCAN, with Bader's analysis of the density", "program": "our DFT code", "known_error": "In our tests on over 100 crystals, our DFT code's and VASP's mean charges of an element differed by 0.01 e in the median, and by about 0.3 e at most, in perchlorates, where our DFT code's match a calculation with all the electrons."}, "notes": ["Sites are numbered by element in the order of the structure's list, and are given only where an element's atoms differ by 0.05 e or more.", "A Bader charge is not an oxidation state: in a salt it's usually smaller, and in an alloy it also counts how the atoms share the space.", "Our own script averages the atoms' charges, and gives any maximum of the density on a bond between two like atoms of a non-metal or metalloid to those atoms.", "The remaining notes are on the crystal's structure and ground state.", "A measured crystal that otherwise matches it is reported with a distortion to a lower symmetry, which the calculated one lacks.", "The gap in r²SCAN is typically 20 to 30% too narrow, by our tests."], "structure": {"cell": {"a": 10.701, "c": 9.355}, "sites": [["Ca", "16i", 0.0805, 0.2522, 0.2349], ["Si", "8h", 0.312, 0.3969, 0], ["O", "8h", 0.3274, 0.5502, 0], ["O", "16i", 0.1369, 0.7501, 0.3491], ["Cl", "4d", 0, 0.5, 0.25], ["Cl", "4e", 0, 0, 0.2126], ["Cl", "8h", 0.0803, 0.7423, 0]], "relaxed_in": "r²SCAN", "starting_structure": "a measured one from the Crystallography Open Database"}, "values": {"mean_charges_e": {"Ca": 1.64, "Si": 3.33, "O": -1.66, "Cl": -0.82}, "charges_of_unlike_sites_e": {"O1": -1.71, "O2": -1.63}, "mean_basin_volumes_Å3": {"Ca": 12.6, "Si": 2.8, "O": 15.5, "Cl": 29.7}}, "ground_state": {"method": "r²SCAN", "program": "our DFT code", "energy_above_hull_meV_per_atom": 0, "magnetic_order": "none"}, "notes_on_the_results": {"notes": ["The remaining notes are on the crystal's structure and ground state.", "The crystal's relaxation began in space group I4 with 32 atoms in the primitive cell, and ended within 0.03 Å of the higher symmetry of space group I4/m."]}, "run_times": {"this_property": ["Our DFT code, r²SCAN single point with Bader charges (32 atoms, 72 k-points): 17 s on 16 vCPUs (AMD EPYC)."]}}